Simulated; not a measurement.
{"formula": "GaHSe", "space_group": "Cm", "property": "effective masses", "method": {"name": "r²SCAN+rVV10 without spin–orbit coupling or phonons, as the bare bands' conductivity masses, averaged over each edge's carriers at 300 K", "program": "The DFT code and BoltzTraP2 26.3.1", "known_error": "In our tests against HSE06 with spin–orbit coupling, r²SCAN's mean masses were 8% off for the electrons of 12 semiconductors and 13% off for the holes of nine, which were mostly too light."}, "notes": ["The layers lie in the ab plane.", "A carrier's mass is the harmonic mean over directions.", "The distance to the next band is the least at one k-point, among the states within 0.1 eV of the edge.", "Coordinates of k are in the reciprocal axes of the conventional cell.", "The remaining notes are on the crystal's structure and ground state.", "The gap in r²SCAN+rVV10 is typically 20 to 30% too narrow, by our tests."], "caution": "Some of these results are doubtful; see the notes after them.", "structure": {"cell": {"a": 6.495, "b": 3.749, "c": 10.462, "beta": 90.42}, "sites": [["Ga", "2a", 0, 0, 0], ["Ga", "2a", 0.0027, 0, 0.2324], ["H", "2a", 0.0464, 0, 0.6291], ["H", "2a", 0.9396, 0, 0.6027], ["Se", "2a", 0.6655, 0, 0.8891], ["Se", "2a", 0.6707, 0, 0.3432]], "relaxed_in": "r²SCAN+rVV10", "starting_structure": "a calculated one from the Open Quantum Materials Database"}, "values": {"electron_mass_mₑ": 0.55, "electron_masses_by_direction_mₑ": {"along b": 0.31, "along a": 0.5, "along c": 4.8}, "electron_mass_within_layers_mₑ": 0.38, "electron_density_of_states_mass_mₑ": 2.1, "effective_density_of_conduction_states_at_300_K_per_cm3": 7.7e+19, "conduction_bottom_at": "near k = (1, 0, 0.26)", "distance_to_the_next_conduction_band_eV": 0.02, "hole_mass_mₑ": 2.0, "hole_masses_by_direction_mₑ": {"at 5° from the normal to the ab plane": 1.1, "at 5° from a": 3.4, "along b": 3.5}, "hole_mass_within_layers_mₑ": 3.4, "hole_density_of_states_mass_mₑ": 4.2, "effective_density_of_valence_states_at_300_K_per_cm3": 2.1e+20, "valence_top_at": "near k = (0.02, 0.09, 0)", "distance_to_the_next_valence_band_eV": 0.6}, "ground_state": {"method": "r²SCAN+rVV10", "program": "dft", "energy_above_hull_meV_per_atom": 13, "magnetic_order": "none"}, "notes_on_the_results": {"notes": ["HSE06 puts the conduction bottom at zone-boundary point k = (1, 0, 0), so the electrons' masses may differ from these.", "The remaining notes are on the crystal's structure and ground state.", "The crystal's relaxation began in space group P1 with 6 atoms in the primitive cell, and ended within 0.03 Å of the higher symmetry of space group Cm."]}, "run_times": {"this_property": ["r²SCAN+rVV10 single point with band energies, 5 runs (6 atoms, 72 k-points): from 9 s to 12 s (both of those: bands at 320 k-points) on 16 vCPUs (AMD EPYC), summing to 52 s.", "r²SCAN+rVV10 single point with band energies (6 atoms, 72 k-points, bands at 2 k-points): 7 s on 4 vCPUs (AMD EPYC).", "BoltzTraP2, band interpolation and Boltzmann transport (6 atoms, 3 bands, 747 irreducible k-points): 14 s on 4 vCPUs (AMD EPYC).", "Together these used 15 vCPU-minutes."]}}